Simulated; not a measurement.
{"formula": "MnGe", "space_group": "P6/mmm", "property": "magnetic moments under pressure", "method": {"name": "r²SCAN, from cells of slightly less and more volume with the shape and atoms relaxed, at 0 K", "program": "dft", "known_error": "In our tests of r²SCAN on three strongly magnetic metals, the net moment's fall with pressure was within 12% of the measured one in two of them, but three times too small in YFe₂, and in 29 crystals whose d ln m/d ln V was 1 or more, another meta-GGA found no magnetic order in half, and typically differed by a factor of two in the rest."}, "notes": ["r²SCAN can give V, Cr or Mn moments that are too large, or that the real metal lacks, and may then make it far too soft. In one test, on ten metals in which a third or more of the atoms were of those elements and had at least 1 μB, three bulk moduli were 24 to 43% below the measured ones, and the rest within 18%.", "The remaining notes are on the crystal's structure and ground state.", "r²SCAN can give a metal moments that are too large, or that the real one lacks, and can choose the wrong order."], "caution": "The crystal's structure or ground state is in some doubt; see the notes after the results.", "values": {"log_moment_slope_with_log_volume": 0.84, "hydrostatic_bulk_modulus_GPa": 131}, "measured": ["Measured on MnGe (cubic B20, P213): bulk modulus 106 GPa (powder, neutron diffraction under pressure)."], "structure": {"cell": {"a": 5.074, "c": 4.094}, "sites": [["Mn", "3f", 0.5, 0, 0], ["Ge", "1a", 0, 0, 0], ["Ge", "2d", "1/3", "2/3", 0.5]], "relaxed_in": "r²SCAN", "starting_structure": "a calculated one from the Open Quantum Materials Database"}, "ground_state": {"method": "r²SCAN", "program": "dft", "energy_above_hull_meV_per_atom": 56, "magnetic_order": "ferromagnetic"}, "notes_on_the_results": {"notes": ["With 2% less and more volume (steps of 0.02 in ln V), and the shape and atoms relaxed, in the same magnetic order, the pressure changes by +2.76 and −2.50 GPa, which is a bulk modulus of 131 GPa. Each 1% of volume changes a by 0.31% and c by 0.38%.", "The integral of the spin density's size, which is 1.41 μB per atom, changes by −1.65% when squeezed and by +1.70% when stretched, so d ln m/d ln V is 0.84. The net moment changes by −0.018 and +0.019 μB per formula unit.", "The remaining notes are on the crystal's structure and ground state.", "Another structure of this formula, one built by analogy with a form of NiGe, in space group P6_3/mmc, lies 26 meV per atom below the crystal."]}, "run_times": {"this_property": ["r²SCAN relaxation in a fixed cell, 5 runs (6 atoms, 1,200 k-points, spin-polarised, 1 step): 10 to 13 s each on 16 vCPUs (AMD EPYC), summing to 55 s."]}}